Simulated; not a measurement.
{"formula": "NpBr3Cl", "space_group": "Pmma", "property": "electric field gradients and quadrupole couplings", "method": {"name": "r²SCAN+rVV10", "program": "dft", "known_error": "In our tests on 74 crystals, none a known magnet or with a U, 83 quadrupole couplings lay typically 10% from the measured ones, but small ones can be far off, and in four salts with nearly degenerate d orbitals Fe's Mössbauer splittings were mostly 1.6 to 3 times too large."}, "notes": ["The gradients are for atoms at rest. Vzz is the tensor's principal value of largest size. A coupling is the size of eQVzz/h, for the isotope's tabulated quadrupole moment Q (Stone, IAEA, INDC(NDS)-0833, 2021). A site's number counts its element's sites in the structure's order.", "Spin–orbit coupling is left out, which can move the gradients at and beside Np. In our tests it moved some heavy elements' by next to nothing, and Bi's in Bi₂Se₃ by over half.", "The gradients are those of the magnetic state, whose order, uneven filling of the orbitals or slight distortion can give a site a gradient or an asymmetry that the structure's symmetry forbids. Where it makes a site's atoms differ, the largest is given. An NQR line leaves out the hyperfine field of that order, which would split it.", "The remaining notes are on the crystal's structure and ground state.", "A partly filled 5f shell has several states in r²SCAN, and a calculation can end in one that is up to 0.1 eV per atom above the lowest, with another gap and another ranking of the magnetic orders.", "The ground state's moments on neptunium are the spins alone, without the orbital moments that spin–orbit coupling brings. The real moments on neptunium, and their order, may be quite different, or they may vanish.", "r²SCAN puts the filled 5f levels of neptunium too high and the empty ones too low, so the real gap may be much wider than r²SCAN's, as it was by 1.5 to 2 eV in our tests of three dioxides.", "With spin–orbit coupling a gap in r²SCAN+rVV10 is usually too narrow, so it needn't be nearer the real one than the gap without.", "r²SCAN+rVV10 can choose the wrong magnetic order, or give one to a crystal that really has none."], "caution": "The crystal's structure or ground state is in some doubt; see the notes after the results.", "values": {"sites": {"Np": {"Vzz_1e21_V_per_m2": null}, "Br1": {"Vzz_1e21_V_per_m2": 11.5, "asymmetry": 0.08, "isotope": "79Br", "quadrupole_coupling_size_MHz": 85.8, "highest_NQR_line_MHz": 43.0}, "Br2": {"Vzz_1e21_V_per_m2": -15.0, "asymmetry": 0.39, "isotope": "79Br", "quadrupole_coupling_size_MHz": 112, "highest_NQR_line_MHz": 57.2}, "Cl": {"Vzz_1e21_V_per_m2": 4.62, "asymmetry": 0.05, "Vzz_axis": "along c (towards a neighbouring Np)", "isotope": "35Cl", "quadrupole_coupling_size_MHz": 9.12, "highest_NQR_line_MHz": 4.56}}}, "structure": {"cell": {"a": 8.767, "b": 4.258, "c": 8.879}, "sites": [["Np", "2e", 0.25, 0, 0.2394], ["Br", "2e", 0.25, 0, 0.5388], ["Br", "4j", 0.0347, 0.5, 0.2383], ["Cl", "2e", 0.25, 0, 0.9583]], "relaxed_in": "r²SCAN+rVV10", "starting_structure": "a calculated one from the Alexandria database"}, "ground_state": {"method": "r²SCAN+rVV10", "program": "dft", "energy_above_hull_meV_per_atom": 21, "magnetic_order": "antiferromagnetic", "kind_of_order_is_decided_in_this_method": false}, "notes_on_the_results": {"notes": ["In 10²¹ V/m², Vzz comes out as −28.4 (asymmetry 0.57) at Np. That isn't given as a value, since the f shell may be partly filled, and this calculation can't be relied on for which of its orbitals are filled.", "By Löwdin's projections, Cl's p orbital along the axis of Vzz holds 1.68 electrons, and the two across it 1.81 each on average. These counts move charge from anions to cations, so they compare only between sites with like neighbours, and to about 0.03 electron. In our tests an imbalance of under 0.2 electron followed the gradient poorly.", "The remaining notes are on the crystal's structure and ground state.", "Its orders lie further apart than couplings of spins could put them, mostly by their fillings of the 5f orbitals, so the order is in doubt."]}, "run_times": {"this_property": ["r²SCAN+rVV10 single point with electric field gradients (20 atoms, 81 k-points, spin-polarised): 4.1 min on 16 vCPUs (Intel Xeon).", "r²SCAN+rVV10 single point (20 atoms, 81 k-points, spin-polarised): 5.2 min on 16 vCPUs (AMD EPYC).", "Together these used 2.5 vCPU-hours."]}}